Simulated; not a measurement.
{"formula": "In2Si2O7", "space_group": "C2/m", "property": "elastic stiffness", "method": {"name": "r²SCAN, from the stresses under strains of about 1% with the atoms relaxed, at 0 K", "program": "dft", "known_error": "In our tests of r²SCAN on semiconductors and insulators without moments, the bulk modulus was typically 6% from the measured one (167 crystals), and the shear modulus 4%, mostly too high (57)."}, "notes": ["The constants are the independent ones, in Voigt's notation, with x along a and y in the plane of a and b.", "The first three moduli are a polycrystal's, as Hill's means of Reuss's and Voigt's bounds, and they give the sound speeds and the Debye temperature. The hydrostatic bulk modulus is a single crystal's, in the limit of zero pressure. The minimum conductivity is Cahill's estimate of what vibrations alone would carry in the same solid fully disordered, at high temperature, and isn't the crystal's.", "An elastically stable crystal can still have unstable vibrations.", "The remaining notes are on the crystal's structure and ground state.", "The gap in r²SCAN is typically 20 to 30% too narrow, by our tests."], "structure": {"cell": {"a": 6.65, "b": 8.634, "c": 4.711, "beta": 102.82}, "sites": [["In", "4g", 0, 0.3078, 0], ["Si", "4i", 0.2201, 0, 0.4101], ["O", "2c", 0, 0, 0.5], ["O", "4i", 0.3897, 0, 0.7171], ["O", "8j", 0.2349, 0.1558, 0.2186]], "relaxed_in": "r²SCAN", "starting_structure": "a measured one from the Crystallography Open Database"}, "values": {"bulk_modulus_GPa": 171, "shear_modulus_GPa": 69.0, "young_modulus_GPa": 182, "poisson_ratio": 0.32, "elastically_stable": true, "elastic_constants_GPa": {"C11": 295, "C12": 112, "C13": 131, "C22": 237, "C23": 144, "C33": 251, "C44": 95.6, "C55": 79.1, "C66": 52.9, "C15": 5.7, "C25": 30.0, "C35": 12.5, "C46": 1.2}, "density_g_per_cm3": 5.01, "hydrostatic_bulk_modulus_GPa": 168, "bulk_modulus_bounds_GPa": [168, 173], "shear_modulus_bounds_GPa": [66.1, 71.9], "universal_anisotropy_index": 0.47, "bulk_over_shear_modulus": 2.47, "young_moduli_along_x_y_z_GPa": [217, 142, 147], "linear_compressibilities_along_x_y_z_per_TPa": [1.68, 2.56, 1.7], "longitudinal_sound_speed_km_per_s": 7.24, "transverse_sound_speed_km_per_s": 3.71, "mean_sound_speed_km_per_s": 4.16, "debye_temperature_K": 541, "minimum_lattice_thermal_conductivity_W_per_m_K": 1.6}, "measured": ["Measured: density 5112 kg/m³.", "Measured: density 5112 kg/m³, or 5.112 g/cm³."], "ground_state": {"method": "r²SCAN", "program": "dft", "energy_above_hull_meV_per_atom": 0, "magnetic_order": "none"}, "run_times": {"this_property": ["r²SCAN relaxation in a fixed cell for the elastic constants, 9 runs (11 atoms, 144 k-points): from 5 s (3 steps) to 21 s (6 steps) on 16 vCPUs, summing to 2.2 min."]}}